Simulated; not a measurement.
{"formula": "LiSr2GeH", "space_group": "P2_1/m", "property": "effective masses", "method": {"name": "r²SCAN without spin–orbit coupling or phonons, as the bare bands' conductivity masses, averaged over each edge's carriers at 300 K", "program": "The DFT code and BoltzTraP2 26.3.1", "known_error": "In our tests against HSE06 with spin–orbit coupling, r²SCAN's mean masses were 8% off for the electrons of 12 semiconductors and 13% off for the holes of nine, which were mostly too light."}, "notes": ["A carrier's mass is the harmonic mean over directions.", "The distance to the next band is the least at one k-point, among the states within 0.1 eV of the edge.", "Coordinates of k are in the reciprocal axes of the conventional cell."], "structure": {"cell": {"a": 6.678, "b": 4.596, "c": 8.196, "beta": 107.83}, "sites": [["Li", "2e", 0.0715, 0.25, 0.2246], ["Sr", "2e", 0.6843, 0.25, 0.912], ["Sr", "2e", 0.7469, 0.25, 0.4439], ["Ge", "2e", 0.1464, 0.25, 0.7993], ["H", "2e", 0.355, 0.25, 0.3462]], "relaxed_in": "r²SCAN", "starting_structure": "a calculated one from the Alexandria database"}, "values": {"electron_mass_mₑ": 0.78, "electron_masses_by_direction_mₑ": {"at 8° from a": 0.55, "along b": 0.69, "at 8° from the normal to the ab plane": 1.6}, "electron_density_of_states_mass_mₑ": 2.8, "effective_density_of_conduction_states_at_300_K_per_cm3": 1.2e+20, "conduction_bottom_at": "zone-boundary point k = (0, 0.5, 0)", "distance_to_the_next_conduction_band_eV": 0.0, "hole_mass_mₑ": 0.77, "hole_masses_by_direction_mₑ": {"along b": 0.29, "at 6° from c": 2.9, "at 6° from the normal to the bc plane": 13}, "hole_density_of_states_mass_mₑ": 2.4, "effective_density_of_valence_states_at_300_K_per_cm3": 9.3e+19, "valence_top_at": "near k = (0.13, 0, −0.46)", "distance_to_the_next_valence_band_eV": 0.08}, "ground_state": {"method": "r²SCAN", "program": "dft", "energy_above_hull_meV_per_atom": 38, "magnetic_order": "none"}, "notes_on_the_results": {"notes": ["Two bands meet at the conduction bottom, to within 5 meV.", "The remaining notes are on the crystal's structure and ground state.", "At its size, the gap in r²SCAN is typically 20 to 40% too narrow, by our tests, and can be under half the real one."]}, "run_times": {"this_property": ["r²SCAN single point with band energies, 5 runs (10 atoms, 96 k-points): from 7 s (bands at 257 k-points) to 14 s (bands at 320 k-points) on 16 vCPUs, summing to 52 s.", "r²SCAN single point with band energies (10 atoms, 96 k-points, bands at 1 k-point): 13 s on 4 vCPUs (Intel Xeon).", "BoltzTraP2, band interpolation and Boltzmann transport (10 atoms, 7 bands, 579 irreducible k-points): 6 s on 4 vCPUs (AMD EPYC).", "Together these used 15 vCPU-minutes."]}}